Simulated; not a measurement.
{"formula": "YBO3", "space_group": "Cmcm", "property": "Raman spectrum", "method": {"name": "harmonic modes at Γ, from force constants, Born charges and Raman tensors by perturbation theory in r²SCAN, with Placzek's formula for a powder's areas at 532 nm and 300 K, off resonance", "program": "The DFT code, with our own scripts for the modes, their symmetries and their areas", "known_error": "In our tests on 40 insulators, half of 110 measured Raman lines were met within 1.4%, and nine in ten within 7%; the line of largest area was the one that is measured strongest in 8 of 10 crystals (whose spectra we took from memory), and no efficiency was set against a measured one."}, "notes": ["Strongest means of largest area. Widths aren't calculated, and a narrow line may stand taller.", "Only a few kinds of bond are examined in naming a mode's motion, so it may also stretch others.", "The remaining notes are on the crystal's structure and ground state.", "The gap in r²SCAN is typically 20 to 30% too narrow, by our tests."], "caution": "Some of these results are doubtful; see the notes after them.", "structure": {"cell": {"a": 11.34, "b": 6.538, "c": 8.821}, "sites": [["Y", "4a", 0, 0, 0], ["Y", "8e", 0.3296, 0, 0], ["B", "4c", 0, 0.4241, 0.25], ["B", "8g", 0.1204, 0.7862, 0.25], ["O", "4c", 0, 0.8818, 0.25], ["O", "8f", 0, 0.3156, 0.1066], ["O", "8g", 0.1085, 0.5568, 0.25], ["O", "16h", 0.1751, 0.1587, 0.6084]], "relaxed_in": "r²SCAN", "starting_structure": "a calculated one from the Materials Project"}, "values": {"lines_allowed_by_symmetry": 42, "strongest_line_cm-1": 264, "strongest_line_percent_of_area": 13, "strongest_line_efficiency_1e-9_per_cm_per_sr": 15, "total_efficiency_1e-9_per_cm_per_sr": 120, "lines": [{"frequency_cm-1": 138, "symmetry": "B2g", "area_percent_of_strongest": "<1", "kinetic_energy_and_motion": "Y 80%, O 20%"}, {"frequency_cm-1": 176, "symmetry": "B1g", "area_percent_of_strongest": 3, "kinetic_energy_and_motion": "Y 93%"}, {"frequency_cm-1": 184, "symmetry": "B2g", "area_percent_of_strongest": "<1", "kinetic_energy_and_motion": "Y 97%"}, {"frequency_cm-1": 191, "symmetry": "B1g", "area_percent_of_strongest": 34, "kinetic_energy_and_motion": "Y 76%, O 19%"}, {"frequency_cm-1": 202, "symmetry": "B3g", "area_percent_of_strongest": 3, "kinetic_energy_and_motion": "Y 96%"}, {"frequency_cm-1": 204, "symmetry": "Ag", "area_percent_of_strongest": 35, "kinetic_energy_and_motion": "Y 78%, O 15%"}, {"frequency_cm-1": 223, "symmetry": "B1g", "area_percent_of_strongest": 8, "kinetic_energy_and_motion": "O 81%; turns B₃O₉ groups"}, {"frequency_cm-1": 246, "symmetry": "B2g", "area_percent_of_strongest": 58, "kinetic_energy_and_motion": "O 90%; bends B₃O₉ groups"}, {"frequency_cm-1": 260, "symmetry": "B1g", "area_percent_of_strongest": 73, "kinetic_energy_and_motion": "O 69%, Y 18%; shifts B₃O₉ groups"}, {"frequency_cm-1": 264, "symmetry": "Ag", "area_percent_of_strongest": 100, "kinetic_energy_and_motion": "O 66%, Y 20%; shifts B₃O₉ groups"}, {"frequency_cm-1": 267, "symmetry": "B3g", "area_percent_of_strongest": 11, "kinetic_energy_and_motion": "O 94%; turns B₃O₉ groups"}, {"frequency_cm-1": 287, "symmetry": "B2g", "area_percent_of_strongest": 9, "kinetic_energy_and_motion": "O 84%; turns B₃O₉ groups"}, {"frequency_cm-1": 300, "symmetry": "B3g", "area_percent_of_strongest": "<1", "kinetic_energy_and_motion": "O 95%; bends B₃O₉ groups"}, {"frequency_cm-1": 324, "symmetry": "B3g", "area_percent_of_strongest": 5, "kinetic_energy_and_motion": "O 98%; bends B₃O₉ groups"}, {"frequency_cm-1": 353, "symmetry": "B1g", "area_percent_of_strongest": 27, "kinetic_energy_and_motion": "O 88%; bends B₃O₉ groups"}, {"frequency_cm-1": 377, "symmetry": "B3g", "area_percent_of_strongest": "<1", "kinetic_energy_and_motion": "O 80%, B 20%; shifts B₃O₉ groups"}, {"frequency_cm-1": 400, "symmetry": "B2g", "area_percent_of_strongest": "<1", "kinetic_energy_and_motion": "O 99%; bends B₃O₉ groups"}, {"frequency_cm-1": 412, "symmetry": "B1g", "area_percent_of_strongest": 34, "kinetic_energy_and_motion": "O 95%; bends B₃O₉ groups"}, {"frequency_cm-1": 412, "symmetry": "Ag", "area_percent_of_strongest": 21, "kinetic_energy_and_motion": "O 98%; bends B₃O₉ groups"}, {"frequency_cm-1": 427, "symmetry": "Ag", "area_percent_of_strongest": 61, "kinetic_energy_and_motion": "O 94%; bends B₃O₉ groups"}, {"frequency_cm-1": 439, "symmetry": "Ag", "area_percent_of_strongest": 3, "kinetic_energy_and_motion": "O 88%; bends B₃O₉ groups"}, {"frequency_cm-1": 497, "symmetry": "B2g", "area_percent_of_strongest": 65, "kinetic_energy_and_motion": "O 96%; bends B₃O₉ groups"}, {"frequency_cm-1": 518, "symmetry": "B3g", "area_percent_of_strongest": 49, "kinetic_energy_and_motion": "O 94%; bends B₃O₉ groups"}, {"frequency_cm-1": 562, "symmetry": "Ag", "area_percent_of_strongest": "<1", "kinetic_energy_and_motion": "O 87%; bends B₃O₉ groups"}, {"frequency_cm-1": 573, "symmetry": "B1g", "area_percent_of_strongest": "<1", "kinetic_energy_and_motion": "O 88%; bends B₃O₉ groups"}, {"frequency_cm-1": 618, "symmetry": "Ag", "area_percent_of_strongest": 29, "kinetic_energy_and_motion": "O 87%; stretches B–O symmetrically"}, {"frequency_cm-1": 650, "symmetry": "B2g", "area_percent_of_strongest": 3, "kinetic_energy_and_motion": "O 88%; bends B₃O₉ groups"}, {"frequency_cm-1": 683, "symmetry": "B1g", "area_percent_of_strongest": "<1", "kinetic_energy_and_motion": "B 73%, O 27%; bends B₃O₉ groups"}, {"frequency_cm-1": 691, "symmetry": "B3g", "area_percent_of_strongest": 1, "kinetic_energy_and_motion": "O 92%; bends B₃O₉ groups"}, {"frequency_cm-1": 718, "symmetry": "B3g", "area_percent_of_strongest": "<1", "kinetic_energy_and_motion": "O 94%; bends B₃O₉ groups"}, {"frequency_cm-1": 723, "symmetry": "Ag", "area_percent_of_strongest": 1, "kinetic_energy_and_motion": "O 80%, B 20%; bends B₃O₉ groups"}, {"frequency_cm-1": 780, "symmetry": "B1g", "area_percent_of_strongest": "<1", "kinetic_energy_and_motion": "O 85%, B 15%; stretches B–O antisymmetrically"}, {"frequency_cm-1": 836, "symmetry": "Ag", "area_percent_of_strongest": 13, "kinetic_energy_and_motion": "B 65%, O 35%; stretches B–O"}, {"frequency_cm-1": 848, "symmetry": "B1g", "area_percent_of_strongest": 11, "kinetic_energy_and_motion": "B 64%, O 36%; stretches B–O"}, {"frequency_cm-1": 908, "symmetry": "Ag", "area_percent_of_strongest": "<1", "kinetic_energy_and_motion": "O 74%, B 26%; stretches B–O"}, {"frequency_cm-1": 910, "symmetry": "B1g", "area_percent_of_strongest": "<1", "kinetic_energy_and_motion": "O 64%, B 36%; stretches B–O"}, {"frequency_cm-1": 987, "symmetry": "B1g", "area_percent_of_strongest": 3, "kinetic_energy_and_motion": "B 55%, O 44%; stretches B–O"}, {"frequency_cm-1": 999, "symmetry": "Ag", "area_percent_of_strongest": 19, "kinetic_energy_and_motion": "B 63%, O 37%; stretches B–O"}, {"frequency_cm-1": 1029, "symmetry": "B3g", "area_percent_of_strongest": 9, "kinetic_energy_and_motion": "B 78%, O 22%; stretches B–O antisymmetrically"}, {"frequency_cm-1": 1031, "symmetry": "Ag", "area_percent_of_strongest": 56, "kinetic_energy_and_motion": "B 60%, O 40%; stretches B–O symmetrically"}, {"frequency_cm-1": 1055, "symmetry": "B2g", "area_percent_of_strongest": 9, "kinetic_energy_and_motion": "B 78%, O 21%; stretches B–O antisymmetrically"}, {"frequency_cm-1": 1207, "symmetry": "B3g", "area_percent_of_strongest": "<1", "kinetic_energy_and_motion": "B 71%, O 29%; stretches B–O antisymmetrically"}], "optical_modes_by_where_symmetry_allows_them": {"Raman": "12Ag + 12B1g + 8B2g + 10B3g", "infrared": "12B1u + 14B2u + 11B3u", "neither Raman nor infrared": "8Au"}, "mean_electronic_permittivity": 3.34}, "ground_state": {"method": "r²SCAN", "program": "dft", "energy_above_hull_meV_per_atom": 0, "magnetic_order": "none"}, "notes_on_the_results": {"notes": ["The line at 260 cm⁻¹ is 73% as strong as the strongest, so the calculation's error could make them change places.", "In the vibration at 264 cm⁻¹, with the largest move of an atom taken as 0.1 Å, the first-order changes of length include −0.05 to +0.06 Å for Y–O (2.25 to 2.46 Å long, and changing most at 2.43).", "For the three strongest lines, the sites with at least 15% of the kinetic energy are: O4 (26%), Y2 (20%) and O3 (19%) in the Ag line at 264 cm⁻¹; O2 (24%), O3 (24%) and Y2 (18%) in the B1g line at 260 cm⁻¹; O3 (48%), O4 (26%) and O2 (22%) in the B2g line at 497 cm⁻¹. An element's sites are numbered in the structure's order.", "A separate calculation of its harmonic spectrum, by frozen waves, found no imaginary mode at its own wavevectors."]}, "run_times": {"this_property": ["r²SCAN DFPT Γ-point phonons, permittivity and Born charges with their ground state (30 atoms, 36 k-points, further k-points of its own for the field's response): 2.8 min on 4 vCPUs (AMD EPYC 9R45).", "r²SCAN DFPT Raman tensors and χ⁽²⁾ with their ground state (30 atoms, 18 k-points, 48-point k-mesh for the density and further k-points of its own for the field's response): 71 s on 16 vCPUs (AMD EPYC).", "Together these used 30 vCPU-minutes."]}}